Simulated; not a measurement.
{"formula": "Ba2Mo3As3", "space_group": "P-6m2", "property": "vacancy", "of": {"defect": "Mo vacancy", "site": ["Mo", "3k", 0.5783, 0.4217, 0.5], "charge": 0}, "method": {"name": "r²SCAN supercell, relaxed in a fixed cell", "program": "dft", "known_error": "In 25 pure metals the vacancy's energy was 0.3 eV from the measured one on average and up to 1.1 eV off; no alloy or metallic compound was checked, and of magnetic compounds only two oxides, whose O vacancies were 0.3 and 0.9 eV too high."}, "notes": ["It is in a supercell of 48 atoms that repeats every 10.0 Å.", "In the compound the chemical potential of Mo is at most its element's, and wherever it is lower, the vacancy costs less by as much.", "An element's sites are numbered in the order in which the structure lists them."], "caution": "Some of these results are doubtful; see the notes after them.", "values": {"formation_energy_with_its_atom_put_in_its_element_eV": 2.68, "the_same_with_no_atom_moved_eV": 3.1, "element_as": "bcc Mo (space group Im-3m)", "change_of_net_moment_muB": 0.0}, "structure": {"cell": {"a": 9.979, "c": 4.508}, "sites": [["Ba", "1a", 0, 0, 0], ["Ba", "3k", 0.2051, 0.7949, 0.5], ["Mo", "3j", 0.7571, 0.2429, 0], ["Mo", "3k", 0.5783, 0.4217, 0.5], ["As", "3j", 0.4877, 0.5123, 0], ["As", "3k", 0.8476, 0.1524, 0.5]], "relaxed_in": "r²SCAN", "starting_structure": "a guess, made by putting other elements into another crystal's structure, and relaxing or resizing it with learned potentials"}, "ground_state": {"method": "r²SCAN", "program": "dft", "energy_above_hull_meV_per_atom": 0, "magnetic_order": "none"}, "notes_on_the_results": {"notes": ["Of the sites that DFT relaxed, the cheapest is Mo2.", "Relaxing moves the nearest atoms: 6 Mo by 0.06 Å inwards; 4 As by 0.05 Å outwards on average.", "The defect shifts the Fermi level of so small a cell, so the energy can lie 0.5 eV above a lone defect's.", "A learned potential (PET-OMat) gave DFT its first guesses, and found no other low minimum by pushing the atoms around this vacancy. Also relaxed: Mo1, 0.15 eV higher (its largest move is As's 0.09 Å). That comparison is only on the relaxation's coarser k-points."]}, "run_times": {"this_property": ["The learned potential PET-OMat, relaxations of a supercell with a vacancy (47 atoms, 2 defect positions): 38 s on 16 vCPUs (AMD EPYC).", "r²SCAN relaxation in a fixed cell, 3 runs (18 k-points, 5 steps): from 41 s (47 atoms) to 78 s (48 atoms) on 16 vCPUs (Intel Xeon), summing to 3.2 min.", "r²SCAN single point, 8 runs: from 29 s (47 atoms, 18 k-points) to 4.1 min (47 atoms, 180 k-points) on 16 vCPUs (Intel Xeon), summing to 11 min.", "r²SCAN single point (16 atoms, 54 k-points): 13 s on 4 vCPUs (Intel Xeon).", "Together these used 4.0 vCPU-hours.", "Its runs, timed or not, include those on the perfect crystal, but not any shared ones behind its element's energy."]}}